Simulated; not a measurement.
{"formula": "Ca4LaS5", "space_group": "I4/mmm", "property": "plasma frequency and Fermi velocity", "method": {"name": "r²SCAN", "program": "The DFT code and BoltzTraP2 26.3.1", "known_error": "In our tests on 28 metals, its plasma frequencies missed the measured ones by 13% in the median and were mostly too high, most of all in the magnets Fe and FeSn, at 1.7 and 2.6 times the measured."}, "notes": ["BoltzTraP2 interpolated the bands from 245 irreducible k-points. The sums over the Fermi surface are at 300 K, without spin–orbit coupling. The plasma frequency is Drude's, unscreened. All electrons are taken to have one mean free path λ, which isn't calculated. Correlations that make electrons heavier are left out."], "structure": {"cell": {"a": 4.061, "c": 28.744}, "sites": [["Ca", "4e", 0, 0, 0.201], ["Ca", "4e", 0, 0, 0.3981], ["La", "2a", 0, 0, 0], ["S", "2b", 0, 0, 0.5], ["S", "4e", 0, 0, 0.1022], ["S", "4e", 0, 0, 0.2996]], "relaxed_in": "r²SCAN", "starting_structure": "a calculated one from the Alexandria database"}, "values": {"plasma_frequency_eV": 2.51, "rms_fermi_velocity_1e5_m_per_s": 6.05, "resistivity_times_mean_free_path_1e-16_ohm_m2": 49.2, "lowest_plasma_frequency_eV": 0.73, "highest_plasma_frequency_eV": 3.03, "resistivity_times_mean_free_path_along_best_axis_1e-16_ohm_m2": 34.2, "resistivity_times_mean_free_path_along_worst_axis_1e-16_ohm_m2": 403}, "ground_state": {"method": "r²SCAN", "program": "dft", "energy_above_hull_meV_per_atom": 28, "magnetic_order": "none"}, "notes_on_the_results": {"notes": ["The plasma frequency is 3.03 eV in the ab plane and 0.73 along c, with a root mean square of 2.51. On their own k-mesh, these sums have 0.16 states per eV and atom at the Fermi level.", "The resistivity times λ is 34.2 × 10⁻¹⁶ Ω m² in the ab plane and 403 along c, with a harmonic mean of 49.2."]}, "run_times": {"this_property": ["r²SCAN single point with band energies (10 atoms, 200 k-points, bands at 45 k-points): 14 s on 4 vCPUs (AMD EPYC).", "r²SCAN single point with band energies, 4 runs (10 atoms, 200 k-points): from 8 s (bands at 106 k-points) to 15 s (bands at 320 k-points) on 16 vCPUs (AMD EPYC), summing to 44 s.", "BoltzTraP2, band interpolation and Boltzmann transport, 3 runs (10 atoms, 3 bands): from 3 s (45 irreducible k-points) to 4 s (245 irreducible k-points) on 4 vCPUs (AMD EPYC), summing to 10 s.", "Together these used 13 vCPU-minutes."]}}